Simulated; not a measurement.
{"formula": "Ba4Mn3ThO12", "space_group": "R-3m", "property": "magnetic ground state among collinear orders", "method": {"name": "r²SCAN+U (U = 1.7 eV on Mn)", "program": "dft", "known_error": "On oxides and halides with a U in our tests, it told rightly whether a magnet has a net moment or is an antiferromagnet in 158 of 184, missed measured ordered moments by 0.3 μB on average, and gave an order to 10 of 11 that really have none. Its competing phases and elements may have used any of our builds. Put on one zero, their energies agreed within 0.13 meV per atom in nine of ten, but about one magnetic run in fifty ended in another state."}, "notes": ["The moments are spins alone, and a site's is that within a sphere whose radius is about 0.4 of its atom's shortest bond.", "A label such as Mn1 counts that element's sites, in the structure's order.", "The values with spin–orbit coupling rest on a further run, with no atom moved and the spins started along c. All the others leave it out.", "In our tests on oxides, the gap in r²SCAN with a U missed measured ones by 0.5 eV on average, and was about as often too wide as too narrow."], "caution": "Some of these results are doubtful; see the notes after them.", "values": {"magnetic_order": "antiferromagnetic", "kind_of_order_is_decided_in_this_method": true, "net_moment_μB_per_formula_unit": 0.0, "site_moments_μB": {"Mn1": [2.56, -2.56], "Mn2": [2.55, -2.55]}, "with_spin_orbit": {"sizes_of_spin_moments_μB": {"Mn": 2.56}}, "without_it_on_the_same_k_points": {"sizes_of_spin_moments_μB": {"Mn": 2.56}}, "list_of_orders": [{"order": "the ground state's order (spins opposed in all of the Mn1–Mn2 pairs at 2.53 Å, 1/3 of the Mn2–Mn2 pairs at 5.80 Å and 2/3 at 5.83 Å)", "energy_meV_per_magnetic_atom": -21}, {"order": "spins opposed in all of the Mn1–Mn2 pairs at 2.53 Å, 2/3 of the Mn2–Mn2 pairs at 5.80 Å and 2/3 at 5.83 Å", "energy_meV_per_magnetic_atom": -21}, {"order": "spins opposed in all of the Mn1–Mn2 pairs at 2.53 Å, all of the Mn2–Mn2 pairs at 5.80 Å and none at 5.83 Å", "energy_meV_per_magnetic_atom": -19.9}, {"order": "parallel spins", "energy_meV_per_magnetic_atom": 0}]}, "structure": {"cell": {"a": 5.834, "c": 29.235}, "sites": [["Ba", "6c", 0, 0, 0.2228], ["Ba", "6c", 0, 0, 0.3681], ["Mn", "3a", 0, 0, 0], ["Mn", "6c", 0, 0, 0.0857], ["Th", "3b", 0, 0, 0.5], ["O", "18h", 0.1462, 0.8538, 0.9589], ["O", "18h", 0.155, 0.845, 0.1199]], "relaxed_in": "r²SCAN+U (U = 1.7 eV on Mn)", "starting_structure": "a guess, made by putting other elements into another crystal's structure, and relaxing or resizing it with learned potentials"}, "ground_state": {"method": "r²SCAN+U", "program": "dft", "energy_above_hull_meV_per_atom": 10}, "notes_on_the_results": {"notes": ["By their coarse meshes of k-points, the list's energies can be several meV off.", "Spins are opposed in all of the Mn1–Mn2 pairs at 2.51 Å.", "This is the lowest state found from 11 collinear starts. The list's distances and energies, per Mn, are from rougher runs with fewer k-points, on the structure relaxed from parallel spins. With the two compared states relaxed and with the full k-points, this state lies 24 meV per Mn below parallel spins. The list leaves out further states, from −17.0 up."]}}